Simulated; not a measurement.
{"formula": "C14H26N4", "space_group": "P-1", "property": "Bader charges", "method": {"name": "r²SCAN+rVV10, with Bader's analysis of the density", "program": "our DFT code", "known_error": "In our tests on over 100 crystals, our DFT code's and VASP's mean charges of an element differed by 0.01 e in the median, and by about 0.3 e at most, in perchlorates, where our DFT code's match a calculation with all the electrons."}, "notes": ["Sites are numbered by element in the order of the structure's list, and are given only where an element's atoms differ by 0.05 e or more.", "A Bader charge is not an oxidation state: in a salt it's usually smaller, and in an alloy it also counts how the atoms share the space.", "Our own script averages the atoms' charges, and gives any maximum of the density on a bond between two like atoms of a non-metal or metalloid to those atoms.", "The remaining notes are on the crystal's structure and ground state.", "In a crystal of molecules, the gap in r²SCAN+rVV10 was typically 35 to 45% narrower than by G₀W₀ in our tests."], "structure": {"cell": {"a": 4.707, "b": 6.045, "c": 12.365, "alpha": 84.11, "beta": 89.38, "gamma": 74.92}, "sites": [["C", "2i", 0.0374, 0.4154, 0.3626], ["C", "2i", 0.0847, 0.4948, 0.2441], ["C", "2i", 0.1255, 0.1488, 0.138], ["C", "2i", 0.2418, 0.1835, 0.405], ["C", "2i", 0.245, 0.986, 0.3369], ["C", "2i", 0.36, 0.0191, 0.2214], ["C", "2i", 0.3707, 0.5723, 0.9723], ["H", "2i", 0.0355, 0.9526, 0.8689], ["H", "2i", 0.0228, 0.9607, 0.3326], ["H", "2i", 0.0701, 0.5465, 0.4125], ["H", "2i", 0.0321, 0.3245, 0.7742], ["H", "2i", 0.1934, 0.5888, 0.6287], ["H", "2i", 0.1835, 0.1369, 0.4887], ["H", "2i", 0.2221, 0.1654, 0.0569], ["H", "2i", 0.3182, 0.4812, 0.2293], ["H", "2i", 0.276, 0.7399, 1.0013], ["H", "2i", 0.3835, 0.827, 0.3793], ["H", "2i", 0.4671, 0.2024, 0.4093], ["H", "2i", 0.4581, 0.852, 0.1919], ["H", "2i", 0.537, 0.1062, 0.2228], ["N", "2i", 0.0321, 0.6259, 0.8333], ["N", "2i", 0.2641, 0.4963, 0.8915]], "relaxed_in": "r²SCAN+rVV10", "starting_structure": "a measured one from the Crystallography Open Database"}, "values": {"mean_charges_e": {"C": 0.2, "H": 0.01, "N": -0.78}, "charges_of_unlike_sites_e": {"C1": 0.02, "C2": 0.37, "C3": 0.36, "C4": 0.03, "C5": 0.02, "C6": 0.0, "C7": 0.6, "H1": 0.01, "H2": -0.01, "H3": 0.0, "H4": 0.04, "H5": -0.01, "H6": -0.01, "H7": 0.03, "H8": 0.04, "H9": 0.04, "H10": -0.01, "H11": -0.02, "H12": 0.05, "H13": 0.0}, "mean_basin_volumes_Å3": {"C": 8.1, "H": 6.7, "N": 11.6}}, "ground_state": {"method": "r²SCAN+rVV10", "program": "our DFT code", "energy_above_hull_meV_per_atom": 160, "magnetic_order": "none"}, "notes_on_the_results": {"notes": ["The remaining notes are on the crystal's structure and ground state.", "Its volume ends 6% smaller than in the measured structure from which it began. The calculation leaves out thermal and zero-point expansion."]}, "run_times": {"this_property": ["Our DFT code, r²SCAN+rVV10 single point with Bader charges (44 atoms, 140 k-points): 18 s on 16 vCPUs (AMD EPYC)."]}}